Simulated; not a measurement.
{"material": "P6₃/mcm Hf₅Ge₃(0001) on P6/mmm YSi₂(11-20)", "family": "joints between two conductors", "design": {"substrate": "YSi2 P6/mmm", "film": "Hf5Ge3", "fit": 1}, "method": "One abrupt interface between two stoichiometric slabs in vacuum, at 0 K, with the film strained to the substrate. Each crystal was relaxed beforehand in r²SCAN+rVV10 in VASP. The learned potential PET-MAD ranked its faces and endings, and with D3 chose the arrangement, and but for a ferromagnet set the film's thinning and inner displacements and each slab's far face, which DFT holds as they are. r²SCAN+rVV10 in our DFT code (PAW, 480 eV, dipole correction) relaxed up to 6 Å on each side of the interface, and the same atoms of each slab alone, for up to three pairs of endings. The values are those of the pair with the highest work of separation less what its two cuts cost in the potential.", "check_against_measurements": {"summary": "The works were compared with published values for 30 pairs. The 6 pairs of solid elements, whose values rest on estimated surface energies, were 0.27 J/m² off (root mean square), but the 24 of a metal on a carbide, nitride or boride, mostly measured as liquid drops and then raised by 28% (the median by which the solid metals' calculated surface energies exceed their liquids' measured surface tensions), were 1.3 J/m² too high on average, and their differences hardly beat predicting none (1.15 against 1.26 J/m²). The work functions of 41 faces, nearly all of elements, were 0.31 eV off, and 0.11 eV too low on average. Works between other compounds, and the distance, are unchecked. About a fifth of the library was added after this comparison: most of its magnets, ordered alloys and semimetals, every crystal of over 24 atoms, and those with Pr, Nd or a noble gas.", "properties": {"work of separation": {"bar": "missed, with an error in a change of 1.18 J/m², against a bar of 0.45 and 1.44 for predicting no change", "least_change_taken_as_resolved": "1.45 J/m²"}, "contact potential": {"bar": "missed, with an error in a change of 0.41 eV, against a bar of 0.30 and 0.82 for predicting no change", "least_change_taken_as_resolved": "0.45 eV"}}}, "known_limit": "Where a line on other endings gives only their values, their warnings weren't printed. Such an ending may have a field, charge in its bands, next to no gap or rearranged atoms, as about half of those in a test of junctions did.", "warnings": ["Nothing tests whether the two crystals would react, or whether this interface could be grown. Other faces, endings or oxygen contents can give very different values."], "substrate": {"formula": "YSi2", "space_group": "P6/mmm", "lattice_lengths_A": [4.067, 4.067, 3.975], "face": "(11-20)", "cells_in_the_ending": 1, "outer_planes_before_relaxing": "YSi₂, YSi₂ at 2.0 Å", "bare_work_function_eV": 3.81}, "film": {"formula": "Hf5Ge3", "space_group": "P6_3/mcm", "lattice_lengths_A": [7.929, 7.929, 5.502], "face": "(0001)", "cells_in_the_ending": 1, "outer_planes_before_relaxing": "Hf₂, Hf₃Ge₃ at 1.4 Å, Hf₂ at 2.8 Å", "bare_work_function_eV": 3.28}, "fit": "1 cell of Hf₅Ge₃(0001) on 2 of YSi₂(11-20), with [2-1-10] along [0001], in 56.0 Å² and 76 atoms; the film is strained by +2.6% and +0.3% in the plane and −0.5% along its normal", "values": {"work_of_separation_J_per_m2": 2.94, "shortest_distance_across_A": 2.6, "contact_potential_eV": -0.53}, "standard_errors": {}, "definitions": {"work_of_separation_J_per_m2": "The energy to part the interface into two relaxed slabs, with the film still strained.", "shortest_distance_across_A": "The shortest distance between an atom of the substrate and one of the film.", "contact_potential_eV": "The film's work function less the substrate's, on the bare faces that join."}, "search": ["the learned potential PET-MAD, with D3's dispersion, relaxed 30 placings of 3 pairs of endings, and has a work of separation of 2.96 J/m² for this one", "YSi₂ ends, before relaxing and in one cell of its face, in YSi₂, YSi₂ at 2.0 Å", "Hf₅Ge₃ ends, before relaxing and in one cell of its face, in Hf₂, Hf₃Ge₃ at 1.4 Å, Hf₂ at 2.8 Å"], "other_endings": ["in the same DFT with Hf₅Ge₃ ending in Hf, Hf₃Ge₃ at 1.4 Å, Hf₂ at 2.8 Å, which ranks 0.44 J/m² behind: contact potential −0.46 eV and work of separation 2.55 J/m²", "in the same DFT with Hf₅Ge₃ ending in Hf₃Ge₃, Hf₂ at 1.4 Å, Hf₃Ge₃ at 2.8 Å, which ranks 1.05 J/m² behind: contact potential +0.43 eV and work of separation 1.91 J/m²"], "bonding": "shortest distance across 2.60 Å (Hf–Si, the film's atom first); contacts within 1.17 times their covalent radii and 0.7 Å of both atoms' shortest: Hf–Si 21.4 per nm² at 2.60–3.18 Å, Ge–Y 1.8 per nm² at 3.13 Å, Hf–Y 7.1 per nm² at 3.43–3.73 Å", "structure": {"cell_A": [[-7.951, 0.0, 0.0], [-3.975, -7.044, 0.0], [0.0, 0.0, 38.4]], "symbols": "Y Si Si Y Si Si Y Si Si Y Si Si Y Si Si Y Si Si Y Si Si Y Si Si Y Si Si Y Si Si Y Si Si Y Si Si Hf Hf Hf Ge Ge Ge Hf Hf Hf Hf Hf Ge Ge Ge Hf Hf Hf Hf Hf Ge Ge Ge Hf Hf Hf Hf Hf Ge Ge Ge Hf Hf Hf Hf Hf Ge Ge Ge Hf Hf", "substrate_atoms": 36, "positions_from_the_learned_potential_A": [[-7.96, -3.51, 7.48], [-5.96, -5.81, 7.21], [-5.97, -1.22, 7.21], [-7.95, -7.04, 9.27], [-5.97, -2.31, 9.29], [-5.97, -4.72, 9.29], [-7.95, -3.52, 11.32], [-5.96, -5.88, 11.31], [-5.96, -1.16, 11.31], [-7.94, -7.04, 13.34], [-5.97, -2.35, 13.32], [-5.95, -4.68, 13.32], [-7.95, -3.53, 15.33], [-5.95, -5.84, 15.33], [-5.98, -1.18, 15.32], [-7.91, -7.04, 17.23], [-6.11, -2.07, 17.53], [-5.86, -4.81, 17.49], [-3.98, -3.51, 7.48], [-9.94, -5.81, 7.21], [-1.99, -1.22, 7.21], [-3.98, -7.04, 9.27], [-1.99, -2.31, 9.29], [-9.94, -4.72, 9.29], [-3.98, -3.52, 11.32], [-9.94, -5.88, 11.31], [-1.98, -1.16, 11.31], [-3.99, -7.04, 13.31], [-1.98, -2.36, 13.32], [-9.94, -4.69, 13.32], [-3.98, -3.5, 15.34], [-9.96, -5.86, 15.33], [-1.98, -1.19, 15.33], [-0.07, -0.01, 17.19], [-1.9, -2.25, 17.47], [-10.1, -4.97, 17.54], [-6.19, -0.06, 31.04], [-1.06, -1.74, 31.06], [-5.03, -5.43, 31.06], [-3.2, -0.06, 31.16], [-2.54, -4.38, 31.19], [-6.51, -2.79, 31.19], [-8.05, -4.76, 30.04], [-4.08, -2.41, 30.04], [-2.05, -0.06, 28.44], [-3.06, -5.32, 28.45], [-7.04, -1.84, 28.45], [-4.92, -0.06, 28.5], [-1.65, -2.81, 28.5], [-5.62, -4.35, 28.5], [-4.07, -2.4, 27.13], [-8.05, -4.76, 27.13], [-6.07, -0.06, 25.73], [-1.12, -1.85, 25.73], [-5.09, -5.31, 25.73], [-3.19, -0.06, 25.73], [-2.53, -4.38, 25.73], [-6.52, -2.79, 25.73], [-8.05, -4.76, 24.36], [-4.08, -2.4, 24.37], [-2.11, -0.05, 22.95], [-3.06, -5.33, 23.04], [-7.03, -1.82, 23.06], [-4.95, -0.06, 22.92], [-1.63, -2.78, 22.99], [-5.6, -4.38, 22.99], [-4.04, -2.43, 21.58], [-8.02, -4.73, 21.57], [-6.13, -0.07, 20.04], [-1.12, -1.65, 20.33], [-5.11, -5.47, 20.3], [-3.37, -0.07, 20.25], [-10.41, -4.37, 20.43], [-6.43, -2.78, 20.47], [-8.02, -3.87, 18.64], [-4.05, -3.16, 18.66]], "relaxed_positions_A": [[-7.96, -3.51, 7.48], [-5.96, -5.81, 7.21], [-5.97, -1.22, 7.21], [-7.95, -7.04, 9.27], [-5.97, -2.31, 9.29], [-5.97, -4.72, 9.29], [-7.95, -3.52, 11.32], [-5.96, -5.88, 11.31], [-5.96, -1.16, 11.31], [-7.94, -7.04, 13.31], [-5.96, -2.35, 13.33], [-5.96, -4.67, 13.3], [-7.97, -3.51, 15.28], [-5.97, -5.84, 15.31], [-5.98, -1.18, 15.35], [-7.9, -7.03, 17.18], [-6.16, -2.02, 17.63], [-5.9, -4.79, 17.44], [-3.98, -3.51, 7.48], [-9.94, -5.81, 7.21], [-1.99, -1.22, 7.21], [-3.98, -7.04, 9.27], [-1.99, -2.31, 9.29], [-9.94, -4.72, 9.29], [-3.98, -3.52, 11.32], [-9.94, -5.88, 11.31], [-1.98, -1.16, 11.31], [-3.99, -7.04, 13.29], [-2.0, -2.36, 13.3], [-9.95, -4.69, 13.33], [-3.98, -3.52, 15.3], [-9.97, -5.85, 15.36], [-1.98, -1.18, 15.3], [-0.11, -0.01, 17.17], [-1.95, -2.31, 17.39], [-10.13, -5.03, 17.64], [-6.17, -0.06, 31.03], [-1.04, -1.74, 31.06], [-5.01, -5.43, 31.06], [-3.18, -0.06, 31.15], [-2.52, -4.39, 31.19], [-6.49, -2.79, 31.19], [-8.03, -4.76, 30.04], [-4.05, -2.41, 30.04], [-2.03, -0.06, 28.44], [-3.04, -5.32, 28.44], [-7.01, -1.84, 28.44], [-4.9, -0.06, 28.49], [-1.63, -2.82, 28.5], [-5.6, -4.35, 28.5], [-4.05, -2.4, 27.13], [-8.03, -4.77, 27.13], [-6.05, -0.07, 25.73], [-1.1, -1.85, 25.73], [-5.06, -5.31, 25.73], [-3.17, -0.06, 25.73], [-2.51, -4.38, 25.73], [-6.49, -2.8, 25.73], [-8.03, -4.76, 24.36], [-4.06, -2.4, 24.36], [-2.08, -0.06, 22.97], [-3.03, -5.34, 23.05], [-7.01, -1.79, 23.04], [-4.91, -0.06, 22.92], [-1.61, -2.81, 23.01], [-5.6, -4.35, 22.99], [-4.0, -2.43, 21.57], [-8.0, -4.74, 21.55], [-6.11, -0.07, 19.99], [-1.09, -1.65, 20.38], [-5.06, -5.5, 20.35], [-3.31, -0.06, 20.25], [-10.38, -4.37, 20.42], [-6.39, -2.8, 20.45], [-8.06, -3.83, 18.63], [-4.07, -3.23, 18.64]], "largest_force_eV_per_A": 0.029}, "run_times": ["structure search with the learned potential PET-MAD and D3 (76 atoms): 182 s on 16 vCPUs (AMD EPYC).", "r²SCAN+rVV10 relaxation of a slab in our DFT code, 7 runs (36 to 76 atoms): 47 to 124 s each on 16 vCPUs (AMD EPYC, Intel Xeon).", "r²SCAN+rVV10 single point of a slab in our DFT code, 7 runs (36 to 76 atoms): 26 to 303 s each on 16 vCPUs (AMD EPYC, Intel Xeon)."]}